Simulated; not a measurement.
{"formula": "CaRh3Sn2", "space_group": "P6/mmm", "property": "relaxed structure and formation energy", "method": {"name": "r²SCAN", "program": "dft", "known_error": "On alloys and other crystals with few anions or none in our tests, it missed measured formation enthalpies by 0.05 eV per atom and volumes by 1.5% on average. Its competing phases and elements may have used any of our builds. Put on one zero, their energies agreed within 0.13 meV per atom in nine of ten, but about one magnetic run in fifty ended in another state."}, "notes": ["A learned potential took the relaxation's first steps, and DFT finished it. No distortion of lower symmetry was looked for, except any that an order of spins or orbitals brings, so the crystal may be unstable against one.", "The values with spin–orbit coupling rest on a further run, with no atom moved. All the others leave it out.", "The hull is built from a list of measured and predicted phases of these elements, in the same method. Most of those were relaxed by a learned potential and then loosely by DFT, which in a few left the potential's cell as it was.", "In our tests the cohesive energies of 22 transition metals missed by 0.4 eV per atom on average, and a compound carries its elements' errors in proportion.", "The states at the Fermi level are averaged over about 0.1 eV.", "The formation energy is relative to fcc Ca, fcc Rh and grey Sn.", "r²SCAN puts grey tin, the reference for Sn, about 0.1 eV per atom too far below white tin, the metal (against the real difference in Mehl et al., arXiv:2010.07168). So a metal's formation energy can be about 0.1 eV too high for each Sn atom, as our fit to measured intermetallics also finds, with a wide scatter. That changes its energy above the hull only where elemental Sn is a competing phase."], "structure": {"cell": {"a": 5.829, "c": 4.025}, "sites": [["Ca", "1a", 0, 0, 0], ["Rh", "3g", 0.5, 0, 0.5], ["Sn", "2c", "1/3", "2/3", 0]], "relaxed_in": "r²SCAN", "before_relaxation": {"source": "a calculated one from the Open Quantum Materials Database", "space_group": "P6/mmm", "cell": {"a": 5.845, "c": 4.091}, "sites": [["Ca", "1a", 0, 0, 0], ["Rh", "3g", 0.5, 0, 0.5], ["Sn", "2c", "1/3", "2/3", 0]]}}, "values": {"formation_energy_eV_per_atom": -0.573, "energy_above_hull_meV_per_atom": 30, "cohesive_energy_eV_per_atom": 4.73, "band_gap_eV": 0.0, "states_at_fermi_level_per_eV_per_atom": 0.41, "unenhanced_sommerfeld_coefficient_mJ_per_K2_per_mol_of_atoms": 0.97, "density_g_per_cm3": 8.22, "volume_Å3_per_atom": 19.74, "magnetic_order": "none", "formation_energy_with_spin_orbit_eV_per_atom": -0.569, "band_gap_with_spin_orbit_eV": 0.0, "states_at_fermi_level_with_spin_orbit_per_eV_per_atom": 0.41, "dimensions_of_bonding": 3, "is_polar": false, "nearest_neighbours_Å": {"Rh–Sn": 2.62, "Ca–Sn": 3.37}, "neighbours": {"Ca": "6 Sn at 3.37 Å, 12 Rh at 3.54 Å and 2 Ca at 4.03 Å", "Rh": "4 Sn at 2.62 Å, 4 Rh at 2.91 Å and 4 Ca at 3.54 Å", "Sn": "6 Rh at 2.62 Å, 3 Ca at 3.37 Å and 3 Sn at 3.37 Å"}, "lowest_mixture_of_other_formulas": [{"formula": "Ca2Rh4Sn3", "space_group": "Cmce", "share_of_atoms": 0.75, "formation_energy_eV_per_atom": -0.651, "structure_is_from": "OQMD"}, {"formula": "Rh2Sn", "space_group": "Pnma", "share_of_atoms": 0.25, "formation_energy_eV_per_atom": -0.373, "structure_is_from": "the Materials Project"}], "energy_above_that_mixture_meV_per_atom": 9}, "notes_on_the_results": {"notes": ["The crystal lies 30 meV per atom above another structure of this formula, one from Alexandria in space group P6mm. That structure has a formation energy of −0.603 eV per atom and 19.9 Å³ per atom, and is listed with 6 atoms in its primitive cell. On its own mesh of k-points, that structure's gap is zero in r²SCAN.", "No lower state came from starting with parallel spins."]}, "run_times": {"relaxation_and_ground_state": ["The learned potential PET-MAD, first guess at the structure, which DFT may not use (6 atoms): 17 s on 4 vCPUs (Intel Xeon).", "r²SCAN single point, 5 runs (6 atoms): from 7 s (324 k-points, light settings) to 12 s (972 k-points) on 4 vCPUs (AMD EPYC), summing to 45 s.", "r²SCAN relaxation (6 atoms, 441 k-points, 4 steps): 11 s on 4 vCPUs (AMD EPYC).", "r²SCAN relaxation (6 atoms, 972 k-points, 4 steps): 9 s on 16 vCPUs (Intel Xeon).", "r²SCAN single point with band energies (6 atoms, 490 k-points, bands at 164 k-points): 13 s on 4 vCPUs (AMD EPYC).", "r²SCAN single point with density of states (6 atoms, 175 k-points, 1,400-point k-mesh for the density of states): 9 s on 4 vCPUs (AMD EPYC).", "r²SCAN+SOC single point with density of states (6 atoms, 175 k-points, 1,400-point k-mesh for the density of states): 11 s on 16 vCPUs (Intel Xeon).", "Together these used 12 vCPU-minutes."]}}